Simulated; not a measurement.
{"formula": "BaNdGaO4", "space_group": "P2_12_12_1", "property": "point defect", "of": {"defect": "N on O's site", "site": ["O", "4a", 0.1648, 0.7504, 0.4707]}, "method": {"name": "DD-RSH-CAM supercell at one k-point, with the atoms held where r²SCAN left them after a search in PBEsol, and corrected for its size", "program": "VASP 6.6.1, with our DFT code for the band gap and the permittivities, and pydefect 0.10.1 for the correction", "known_error": "Four deep acceptors' levels were 0.4 to 1.2 eV deeper than measured."}, "notes": ["VASP then ran DD-RSH-CAM on five of the defect's structures and on the perfect cell, with the atoms held. Those are the states that were stable in r²SCAN or might become so, and the hybrid hasn't tested any other charge. The valence-band top is the perfect cell's highest level, moved by r²SCAN's step from its k-point to the true top, and the gap of 6.7 eV is DD-RSH-CAM's by our DFT code. The 4f electrons of Nd are held in the core, so any band edge, level or trapping that they would bring is left out. DD-RSH-CAM's share of exact exchange falls from 100% at short range to 25% at long range, which is the inverse of the crystal's electronic permittivity, and is half way between at 0.3 Å.", "In our tests on nine oxides of Zn, Cd or main-group metals, DD-RSH-CAM's gap was always wider than the measured one, by 0.7 eV on average. So this gap may be too wide, and levels may lie nearer one edge or both than is given.", "The remaining notes are on the crystal's structure and ground state.", "Nd is calculated as trivalent, with its 4f electrons held in the core, so their moment and levels are left out. Its PAW file is pslibrary's, regenerated with an added f projector that was set by agreement with VASP.", "The gap in r²SCAN is usually too narrow, but the 4f levels that are left out, above all Pr's and Tb's, can really lie inside a wide gap, and make the real one narrower still."], "caution": "Some of these results are doubtful; see the notes after them.", "values": {"host_band_gap_eV": 6.75, "stable_charges": null, "transition_levels": [{"charges": "+3/+2", "above_valence_band_eV": 1.72, "below_conduction_band_eV": 5.02}, {"charges": "+2/0", "above_valence_band_eV": null, "below_conduction_band_eV": null}, {"charges": "0/-1", "above_valence_band_eV": 3.24, "below_conduction_band_eV": 3.51}]}, "structure": {"cell": {"a": 5.861, "b": 7.113, "c": 9.942}, "sites": [["Ba", "4a", 0.0058, 0.0797, 0.4211], ["Nd", "4a", 0.0136, 0.2476, 0.7996], ["Ga", "4a", 0.0134, 0.5347, 0.4172], ["O", "4a", 0.0009, 0.9017, 0.9227], ["O", "4a", 0.1648, 0.7504, 0.4707], ["O", "4a", 0.2436, 0.4469, 0.3036], ["O", "4a", 0.2445, 0.9859, 0.183]], "relaxed_in": "r²SCAN", "starting_structure": "a measured one from the Crystallography Open Database"}, "ground_state": {"method": "r²SCAN", "program": "our DFT code", "energy_above_hull_meV_per_atom": 0, "magnetic_order_without_4f_moments": "none"}, "notes_on_the_results": {"notes": ["Charges from +3 to −1 were calculated, in a supercell of 112 atoms whose images lie 12.2 Å apart. There, at one mean-value k-point, away from Γ, VASP relaxed 19 defect structures with PBEsol, and then, with r²SCAN, the best at each charge that the defect held. A relaxation stops, often at its first step in the second functional, once it is predicted to gain under 4 meV more in the first or 8 meV in the second, and that gain is counted. One that runs out of steps may have up to 50 meV left. The size correction (after Kumagai and Oba) uses a static permittivity of 17.2 to 19.2 by axis. Of three sites it is on the one that is lowest at a charge of −1, by 0.19 and 0.33 eV in PBEsol. Its other charges were started only there, and on another site its levels may differ. Of the four sites that O has, only three were calculated.", "The study in r²SCAN has these doubts. The closed shell at a charge of +1 came out unstable beside a stable open one, from whose structure it wasn't started. So a lower form or spin of it may have been missed, and its energy and levels aren't settled. The hybrid ran only on its structures, so a level beside a charge of +1 isn't settled here either.", "As the Fermi level rises through the gap, the defect's charge seems to go from +3 to +2, then 0, then −1. (+3/+2) lies 1.72 eV above the valence-band top and 5.02 eV below the conduction-band bottom. (+2/0) isn't settled, and came out 3.00 eV above the valence-band top and 3.74 eV below the conduction-band bottom. It takes more than one electron at once (negative U), and there the charge +1 lies 0.30 eV higher. (0/−1) lies 3.24 eV above the valence-band top and 3.51 eV below the conduction-band bottom.", "Counting from the valence-band top, the study from r²SCAN's energies, in HSE06's gap of 5.5 eV, has (+3/+2) at 0.82 eV; (+2/0) at 1.77 eV; (0/−1) at 2.21 eV. That puts (+3/+2) 4.66 eV, (+2/0) 3.71 eV and (0/−1) 3.26 eV below HSE06's conduction-band bottom. Not all of that study's levels are settled.", "At a charge of −1, it has 2 Ga at 1.91 to 2.27 Å, 2 Nd at 2.48 to 2.52 Å and 1 Ba at 2.67 Å, where O had 1 Ga at 1.85 Å, 2 Nd at 2.51 to 2.54 Å and 1 Ba at 2.57 Å, and lies 0.3 Å off the site. At a charge of 0, with one unpaired electron and 79% of the atoms' spin on one N, it has 2 Ga at 1.94 to 2.49 Å, 2 Nd at 2.56 Å and 1 Ba at 2.68 Å, where O had 1 Ga at 1.85 Å, 2 Nd at 2.51 to 2.54 Å and 1 Ba at 2.57 Å. At a charge of +2, with one unpaired electron and 91% of the atoms' spin on one N and one O, it has 1 O at 1.40 Å, 1 Ga at 1.89 Å and 1 Nd at 2.41 Å, where O had 1 Ga at 1.85 Å, 2 Nd at 2.51 to 2.54 Å and 1 Ba at 2.57 Å (of which 1 Ba is now 3.02 Å away and 1 Nd is now 3.60 Å away), and lies 1.0 Å off the site, and one Ga atom has moved 0.7 Å off its site. At a charge of +3, with two unpaired electrons and 87% of the atoms' spin on one N and one O, it has 1 O at 1.29 Å, 1 Ga at 1.98 Å and 1 Nd at 2.52 Å, where O had 1 Ga at 1.85 Å, 2 Nd at 2.51 to 2.54 Å and 1 Ba at 2.57 Å (of which 1 Ba is now 3.40 Å away and 1 Nd is now 3.87 Å away), and lies 1.4 Å off the site, and one Ga atom has moved 0.8 Å off its site.", "At a charge of +3, DD-RSH-CAM leaves a force of 3.2 eV/Å, net of any in the perfect cell, on an atom, so that state might gain up to some tenths of an eV by relaxing.", "No charge more positive than +3 was calculated, though it may reach one, so a level may be missing. Each charge's spin was chosen at a k-point that splits degenerate levels, and in PBEsol unless another came close there, so a higher one may be the true one. Only the nearest neighbours are listed, so longer bonds may be left out."]}, "run_times": {"this_property": ["Our DFT code, r²SCAN DFPT permittivity and Born charges with their ground state (28 atoms, 24 k-points, 96-point k-mesh for the field's response in a reduced basis): 2.1 min on 16 vCPUs (AMD EPYC).", "Our DFT code, RPA@r²SCAN dielectric matrix at one q-point with its ground state (28 atoms, 2 k-points, 1,729 empty bands, 150 eV screening cutoff): 2.1 min on 16 vCPUs (Intel Xeon).", "Our DFT code, DD-RSH-CAM single point (28 atoms, 18 k-points): 97 s on 16 vCPUs (AMD EPYC).", "Our DFT code, DD-RSH-CAM's screened stand-in single point with band energies (28 atoms, 18 k-points, bands at 2 k-points): 2.5 min on 16 vCPUs (AMD EPYC).", "Our DFT code, r²SCAN single point (28 atoms, 24 k-points): 18 s on 4 vCPUs (AMD EPYC).", "Our DFT code, HSE06 single point with band energies (28 atoms, 18 k-points, bands at 2 k-points): 4.8 min on 16 vCPUs (Intel Xeon).", "Our DFT code, r²SCAN single point with band energies (28 atoms, 60 k-points, bands at 4 k-points): 39 s on 4 vCPUs (AMD EPYC).", "Our DFT code, r²SCAN DFPT Γ-point phonons, permittivity and Born charges with their ground state (28 atoms, 24 k-points, 96-point k-mesh for the field's response in a reduced basis): 17 min on 16 vCPUs (AMD EPYC).", "pydefect, finite-size charge corrections, 24 runs: 2 to 4 s each on 4 vCPUs, summing to 67 s.", "Its runs, timed or not, include those on the perfect crystal, and the semilocal search for the defect's structures."]}}